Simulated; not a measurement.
{"formula": "Cs2PbCo3F12", "space_group": "P-1", "property": "refractive index and optical absorption", "method": {"name": "r²SCAN+U by independent particles, moved to HSE06's gap, without excitons, local fields, phonons or spin–orbit coupling", "program": "dft", "known_error": "We have no test on magnets, and in our tests on 54 other crystals with direct gaps over 1.2 eV, it missed the refractive index measured below the gap by 3% on average."}, "notes": ["HSE06 can hold up moments and open a false gap in a compound that is really a metal, as many with one d electron or a mixed valence are.", "The onsets share the error of HSE06's gap. In our tests on 44 magnetic insulators of 3d metals, HSE06 missed the measured gap, mostly an edge of absorption, by 0.7 eV on average, and was usually too wide.", "Coordinates of k are in the reciprocal axes of the conventional cell.", "The remaining notes are on the crystal's structure and ground state.", "In our tests on five chlorides and bromides, the gap in r²SCAN with a U was up to 1.5 eV too narrow. We have tested no fluoride, whose gap may be several eV too narrow.", "r²SCAN+U can choose the wrong magnetic order, or give one to a crystal that really has none.", "With a U, an order of the d orbitals can distort a crystal far more than it really does."], "caution": "Some of these results are doubtful; see the notes after them.", "structure": {"cell": {"a": 7.314, "b": 7.317, "c": 7.54, "alpha": 91.52, "beta": 118.14, "gamma": 119.04}, "sites": [["Cs", "2i", 0.234, 0.3983, 0.6238], ["Pb", "1a", 0, 0, 0], ["Co", "1c", 0, 0.5, 0], ["Co", "1d", 0.5, 0, 0], ["Co", "1f", 0.5, 0, 0.5], ["F", "2i", 0.1626, 0.7535, 0.9167], ["F", "2i", 0.2081, 0.6844, 0.2945], ["F", "2i", 0.2151, 0.4157, 0.0425], ["F", "2i", 0.2785, 0.1114, 0.3761], ["F", "2i", 0.3711, 0.1705, 0.9532], ["F", "2i", 0.385, 0.9099, 0.7033]], "relaxed_in": "r²SCAN+U (U = 2.3 eV on Co)", "starting_structure": "a calculated one from the Alexandria database"}, "values": {"refractive_index_at_long_wavelengths": 1.68, "electronic_permittivity": 2.81, "refractive_index_at_589_nm": 1.72, "refractive_index_at_589_nm_by_polarisation": {"at 18° from c": 1.6, "at 43° from a": 1.72, "at 20° from b": 1.84}, "birefringence_at_long_wavelengths": 0.088, "birefringence_at_589_nm": 0.24, "abbe_number": null, "onset_of_direct_absorption_at_1_per_μm_eV": 1.47, "onset_above_band_gap_eV": 0.04, "onset_of_direct_absorption_at_10_per_μm_eV": 4.56, "direct_absorption_at_589_nm_per_μm": 0.52, "efficiency_of_an_ideal_solar_cell_0.5_μm_thick_by_direct_absorption_percent": 19.7}, "ground_state": {"method": "r²SCAN+U", "program": "dft", "energy_above_hull_meV_per_atom": 11, "magnetic_order": "ferrimagnetic", "kind_of_order_is_decided_in_this_method": false}, "notes_on_the_results": {"notes": ["Every transition is moved up by 0.88 eV, which makes the least direct gap 1.43 eV, as in HSE06. That is also its band gap.", "The transition across r²SCAN+U's least direct gap, at the zone-boundary point k = (0.5, 0, −0.5), is forbidden or nearly so: its Kane energy 2|p|²/m is under 0.01 eV. No transition at that point up to 3.0 eV higher has a mean Kane energy of 1 eV.", "Some polarisation reaches 1 per μm at 1.43 eV, and each has done so by 2.21 eV. But they don't all reach it at once until 3.14 eV.", "Up to 8 eV, the mean ε₂, smoothed by 0.1 eV, has 5 peaks, of which the lowest in energy and the most prominent are 0.70 at 1.7 eV, 0.52 at 3.0 eV, 1.2 at 5.1 eV and 1.8 at 7.4 eV.", "Light of 589 nm lies above the direct gap, so the index there is the real part of a complex one, which we haven't tested and which can change fast with the wavelength. The mean index rises by 0.1573 from 656 to 486 nm, for an Abbe number of 4.6, which doesn't count, since the crystal absorbs at or near those wavelengths.", "Sunlight (AM1.5G) offers 31.6 mA/cm² above the band gap of 1.43 eV, of which a film 500 nm thick on a mirror, with no reflection at its front, absorbs 19.1. With only the radiative loss of a perfect absorber with that gap, a film's efficiency would be 19.7%. That is as uncertain as the absorption near the edge.", "The shift exceeds the gap that it corrects, so the strength of the absorption near the edge is uncertain. Where that absorption is strong, the index is uncertain too, even at long wavelengths. In a magnet one shift for all transitions is crude, and those within an ion's own shell, which colour many such crystals, are missing. If p, d or f levels of Pb form a band edge, spin–orbit coupling mixes them, which can brighten a weak or forbidden transition, though not one that parity forbids, and can shrink the spread between polarisations.", "The remaining notes are on the crystal's structure and ground state.", "The crystal's relaxation moved far from the starting structure.", "The crystal's relaxation began in space group R-3m with 18 atoms in the primitive cell, and didn't keep that symmetry.", "The magnetic order is undecided, since the lowest states are too close to rank with confidence.", "The gap depends on the order: in r²SCAN+U and on the same k-points, another state, with opposed spins and no net moment, has a gap that is 0.08 eV wider."]}, "run_times": {"this_property": ["HSE06 single point with band energies (18 atoms, 3×3×3 k-mesh, bands at 7 k-points, spin-polarised): 2.4 min on 16 vCPUs (Intel Xeon).", "r²SCAN+U single point with independent-particle optics (18 atoms, 144 k-points, 72-point k-mesh for the optics, 160 bands, k·p interpolation between the k-points, spin-polarised): 85 s on 16 vCPUs (Intel Xeon).", "r²SCAN+U single point with independent-particle optics (18 atoms, 144 k-points, 1 k-point for the optics, 40 empty bands, spin-polarised): 2.5 min on 16 vCPUs (Intel Xeon).", "Together these used 1.7 vCPU-hours."]}}